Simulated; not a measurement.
{"formula": "Ba3Al2N4", "space_group": "C2/c", "property": "refractive index and optical absorption", "method": {"name": "r²SCAN by independent particles, moved to HSE06's gap, without excitons, local fields, phonons or spin–orbit coupling", "program": "dft", "known_error": "In our tests on 54 crystals with direct gaps over 1.2 eV, it missed the refractive index measured below the gap by 3% on average, while Abbe numbers were about a quarter too high, and absorption near the edge was often only half the measured."}, "notes": ["The onsets share the error of HSE06's gap. In our tests on 150 semiconductors to which it gave 1 to 4 eV, HSE06 missed the measured gap by 0.3 eV on average, and was up to about 1 eV too narrow in ionic ones.", "The remaining notes are on the crystal's structure and ground state.", "The gap in r²SCAN is typically 20 to 30% too narrow, by our tests."], "caution": "The crystal's structure or ground state is in some doubt; see the notes after the results.", "structure": {"cell": {"a": 11.891, "b": 8.98, "c": 5.905, "beta": 93.45}, "sites": [["Ba", "4e", 0, 0.1007, 0.25], ["Ba", "8f", 0.1244, 0.3622, 0.5726], ["Al", "8f", 0.2138, 0.1181, 0.9362], ["N", "8f", 0.1352, 0.2977, 0.0196], ["N", "8f", 0.1871, 0.0514, 0.629]], "relaxed_in": "r²SCAN", "starting_structure": "a guess, made by putting other elements into a known structure and scaling its cell"}, "values": {"refractive_index_at_long_wavelengths": 2.41, "electronic_permittivity": 5.83, "refractive_index_at_589_nm": 2.61, "refractive_index_at_589_nm_by_polarisation": {"along b": 2.55, "at 24° from c": 2.57, "at 21° from a": 2.72}, "birefringence_at_long_wavelengths": 0.115, "birefringence_at_589_nm": 0.171, "abbe_number": null, "onset_of_direct_absorption_at_1_per_μm_eV": 2.5, "onset_above_band_gap_eV": 0.23, "onset_of_direct_absorption_at_10_per_μm_eV": 2.84, "direct_absorption_at_589_nm_per_μm": 0, "efficiency_of_an_ideal_solar_cell_0.5_μm_thick_by_direct_absorption_percent": 11.7}, "ground_state": {"method": "r²SCAN", "program": "dft", "energy_above_hull_meV_per_atom": 91, "magnetic_order": "none"}, "notes_on_the_results": {"notes": ["Every transition is moved up by 0.63 eV, which makes the least direct gap 2.39 eV, as in HSE06. The band gap in HSE06 is 2.27 eV, and without phonons nothing is absorbed between the two.", "The transition across r²SCAN's least direct gap, at Γ, is weak: its Kane energy 2|p|²/m is 0.17 eV, as a mean over polarisations. The first transition at that point whose mean Kane energy is 1 eV or more lies 1.48 eV higher.", "Some polarisation reaches 1 per μm at 2.48 eV, and at 2.62 eV all of them do, a spread of 0.14 eV. The first polarisation lies at 3° from a and the last at 18° from c, 79° apart.", "Up to 9 eV, the mean ε₂, smoothed by 0.1 eV, has a peak of 7.6 at 6.6 eV.", "The mean index rises by 0.2871 from 656 to 486 nm, for an Abbe number of 5.6, which doesn't count, since the crystal absorbs at or near those wavelengths.", "Sunlight (AM1.5G) offers 9.5 mA/cm² above the band gap of 2.27 eV, of which a film 500 nm thick on a mirror, with no reflection at its front, absorbs 6.5 by direct transitions. With only the radiative loss of a perfect absorber with that gap, a film's efficiency would be 11.7%.", "The remaining notes are on the crystal's structure and ground state.", "The crystal's relaxation moved far from the starting structure.", "The crystal lies 91 meV per atom above another structure of this formula, one from the Materials Project in space group Pnna."]}, "run_times": {"this_property": ["HSE06 single point with band energies (18 atoms, 36 k-points, bands at 5 k-points): 15 s on 16 vCPUs (AMD EPYC).", "r²SCAN single point with independent-particle optics (18 atoms, 60 k-points, 149 bands, k·p interpolation between the k-points): 76 s on 4 vCPUs (AMD EPYC).", "r²SCAN single point with independent-particle optics (18 atoms, 60 k-points, 1 k-point for the optics, 58 empty bands): 27 s on 4 vCPUs (AMD EPYC).", "Together these used 11 vCPU-minutes."]}}